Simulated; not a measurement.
{"film": "Mo5Si3", "face": "Mo₅Si₃(110)", "precursor": "MoCl5", "co_reactants": ["SiH2I2"], "about": "A calculated cycle of thermal atomic layer deposition (ALD), in growth on one face of the film itself, so it says nothing of nucleation on another material. Its values are calculated, and use a measurement only where they say so. The precursor and the process may never have been tried, and volatility wasn't calculated. * marks an adsorbed species, (g) a gas and (s) a solid. Formulas show which atoms are joined, and no multiple bonds.", "caveat": "In rev-vdW-DF2's tests of this slab with Cl, CO and an adatom, a finer k-mesh than the energies' moved an energy of adsorption by up to 0.01 eV (0.7%), a wider cell (where the site was the same) by 0.010 eV (0.5%), and more held layers by 0.11 eV (5.8%), where the percentages are of those energies' mean size.", "series": ["Thermal ALD on Mo₅Si₃(110) with SiH2I2, in which the metal's precursor changes", "Thermal ALD on Mo₅Si₃(110) from MoCl5, in which the co-reactant changes", "Thermal ALD from MoCl5 and SiH2I2, in which the film or its face changes"], "conditions": "MoCl5 at 10 Pa for 2 s, then SiH2I2 at 100 Pa for 10 s, each followed by 5 s in vacuum.", "method": {"slab": "The slab was cut from the crystal at rev-vdW-DF2's lattice (a = 9.661, c = 4.905 Å), and is 6.8 Å thick, with its lowest 39% of atoms held and Si outermost. In rev-vdW-DF2 it had the lowest surface energy of 18 endings of 3 low-index faces that aren't polar, each in its smallest cell, at chemical potentials midway between those of the film's equilibria with its two neighbouring solids.", "dft": "Plane-wave PAW DFT in our DFT code. Each adsorbed fragment and each step was calculated alone on a slab about 11 to 14 Å wide. Learned potentials proposed poses and paths, and rev-vdW-DF2 gave the structures and the adsorbates' harmonic vibrations. r²SCAN+rVV10, optB88-vdW and RPBE are single points on those. optB88-vdW is close kin to rev-vdW-DF2, so their agreement shows little. RPBE has no dispersion, and can leave a molecule unbound on those structures, which acts as a false barrier to its landing, so its kinetics means little for bulky precursors.", "network": "The steps were listed by rule: the loss of each ligand, the scissions of small fragments, chosen transfers of H and of ligands, and the ways to volatile products. A step outside that list may be faster. A metal complex or silane that any of our cycles doses is taken only in the pose in which it lands, even where a step makes it on the face. Some have a form that is lower by 0.2 to about 2 eV, so such a step can be far too slow.", "rates": "Harmonic transition-state theory, on the adsorbates' own modes less a saddle's lowest, with those under 50 cm⁻¹ raised to that, and ideal gases with their full entropy. There's no tunnelling, and equivalent paths count once. Diffusion and a molecule's landing in its adsorbed state are assumed to have no barrier. An atom joins or leaves a solid, with no barrier, as a bare adatom. On a flat face a lone one usually lies well above the solid, so the last ligand may leave more easily at a real step or island. A metal atom can also do so with one of the face's O, as at a kink, and in a further run with one halogen. Either can give etching, which may or may not be real. Where DFT's layers of a compound film's own elements, or of Al or Zn, gather into islands, atoms also pass straight between those and the solids, which can speed etching as well as growth, though a step's values are a lone adatom's. Other atoms first have to leave theirs.", "simulation": "Our own mean-field rate equations, with 15 sites a nm² and nothing fitted to measurements, ran from the clean face for up to 100 cycles. Residues can go on building up for thousands, so even a growth that isn't marked as still changing may later fall, or stop. By-products never return, one with a metal, Si or B but no C or H leaves no faster than its vapour pressure in that functional allows (where it isn't also a reactant, and the calculated solids and 100 Pa of O2 can make it up; RPBE's is often many powers of ten above the others', and can give false etching), and the face keeps its structure. In a cycle, residues stay on top and block the face, and a solid that their chemical potentials favour is only noted. The precursor was also run by itself, on the steps that all its cycles on this face share, and once more with its metal's carbides, nitrides, oxides and phosphides free to grow and one atomic layer of the film within reach. Any carbon of its own can also become graphite, with no barrier, in a third such run, and in no other. In those three its own O, and its N except on a nitride, are crowded as its other fragments are. No other solid has a surface of its own, so the model can miss the growth of an oxide that ends a real window. The cycles ended sooner only where they repeated exactly, or were very slow to integrate. Any others are marked as still changing if their deposit varied by over 5% plus 0.005 atoms a nm² in the last 30, unless they swing. A swing's mean can depend on the time steps. The metal and each calculated compound of the film's two elements can grow, with no barrier to nucleation or to mixing, though a bare metal atom reaches a compound only through its pure solid, and one atomic layer of the earlier film can react in each cycle, or in the whole of a reactant's run by itself. Many windows rest on that depth. Si or B that nothing takes up stays adsorbed, so its dose limits itself by assumption. Bare foreign adatoms that are under 1e-20 a site name no solid, unless the face also holds islands of them, or bare carbon chains.", "crowding": "A fragment's binding weakens as in DFT's layers of it, or of one with the same two or more atoms other than H, and steeply beyond the densest, which a small cell can make too sharp for a large ligand. Any other, and NH3, is raised by the layer's spreading pressure times its van der Waals footprint, and if it's volatile by at most its binding. Any attraction in DFT's layers is left out, unless single atoms gather into islands. A gas with a calculated vapour pressure counts as volatile above 1e-4 Pa, a sharp switch that can itself start or stop the growth. Only this cycle's own layers lend their curves, so another cycle on this face may crowd the same fragment differently. A molecule that may lie on top of the layer takes almost no room, so one that evaporates slowly can pile up past a layer. A metal complex's saddle is raised as its reactants are, and any other by the mean of its two sides. There are no hydrogen bonds between unlike species, so NH3 and H2O are hindered too much. In 5678 of our rev-vdW-DF2 calculations of a fragment or a saddle in a layer of another, made after this rule was chosen, the mean rise was 0.52 eV, and 0.80 eV by this rule, whose mean error was 0.50 eV (77% of the rises' mean size). 40% of those layers were of O, CO, Cl or F, and 75% on pure metals. A full layer can jam, since a step's products need their whole size in it, which can give a false lack of growth. Growth can be very sensitive to those sizes: making one residue 7% smaller cut one cycle's a hundredfold, and giving fragments that differ only in H their own sizes, in place of one, moved some onsets by over 200 K, in several functionals alike. The model also assumes that H crowds only H, that bare metal atoms crowd only each other, that a co-reactant's own O, N, halogen, Si, B, Al or Zn species crowd only each other (but for O beside a halide or oxide precursor), and that all the rest crowd each other. In DFT's layers those groups do crowd each other. The assumption stands in for a real layer's defects and for reactions on top of it, so the groups' amounts can add up to more than a real face holds. One further run has a single group."}, "checks_against_measurements": ["This model missed our pass mark against published processes (70% of each outcome right, and temperatures within 50 K, better than guessing their median and 75% in order). So did an earlier version, whose cases guided its changes. It ran at its own doses, on flat faces, and is fitted to no case, but wasn't built blind to any. Growth counted, self-limited or not, at any temperature that the paper tried, unless one foreign solid stayed favoured. The figures are rev-vdW-DF2's. Its new cases are too few for a pass. Of 6 processes that grew the metal, it grew it in 3, but all of those are just old cases with one more dose. In 6 that grew an oxide or a nitride, it grew no metal, but nothing else either. For 7 precursors, its temperatures of decomposition were a mean 219 K from the published ones (42% of the absolute temperature; +162 K with its sign), or 120 K (23%; +40 K) if their carbon can become graphite, against 85 K for guessing their median. Many of the published ones are only upper bounds, and one is disputed. On the old cases, which are no test of the changes, it grew the metal in 19 of the 24 that did (RPBE in 4, and rev-vdW-DF2 in 2 if every adsorbate crowds every other), and wrongly in 3 of the 11 that didn't. It was off by 78 K (16%; +58 K) in 18 lowest reported temperatures of growth, against 47 K for guessing, and by 267 K (50%; +255 K) in 8 of decomposition, or 126 K (24%; +37 K) with graphite, against 86 K. Temperatures outside 50 to 650 °C count as those ends, and without graphite 9 of the 15 precursors didn't decompose below 650 °C. Most of the processes that grew the metal burn the ligands of Ru, Rh or Ir, and none confirms the model's growth from a chloride, or of a silicide or an aluminide.", "The model also missed our pass mark on published processes for Co, Cu, Ni, Pt, W and four nitrides, with no silicide or aluminide among them. They were listed beforehand, but the model was then changed after runs on closely related cycles, and a few weren't calculated. In rev-vdW-DF2 it grew the metal in 13 of 15 that did (7 if every adsorbate crowds every other, and 4 in RPBE), though two of those were only a Cu precursor's own decomposition. The count stayed at 13 until more of nitrogen's steps were added, which made it 14, but that came after these results had been seen, so the gain is no test. It grew the metal in just 2 of 12 more that had been set aside as poorer tests. It grew a conducting nitride in 2 of 10 that did, and only from 450 °C. Of 28 that gave an oxide, another nitride or nothing, it wrongly grew the conductor in 11 (4 with that crowding), and nothing in 14. With O₂ or O₃ as the only co-reactant, all 12 processes of Co, Cu, Ni and W really gave oxides, but it gave the metal in 7. It was off by a mean 122 K (23% of the absolute temperature; +89 K with its sign) in 11 lowest reported temperatures of growth, most of all on the nitrides, against 79 K for guessing their median. In 11 temperatures of decomposition, many only bounds and none on Cu or Ni, it was off by 264 K (51%; +264 K), or 135 K (26%; +84 K) with graphite, against 66 K. Those figures count as 650 °C the 2 that didn't grow below that, and the 7 that didn't decompose (1 with graphite).", "Against the tabulated enthalpies of 26 whole reactions of 12 precursors (halides, carbonyls and RuO₄), for each molecule of precursor, the mean absolute error was 1.57 eV (47% of the mean size) in rev-vdW-DF2, 1.59 (47%) in r²SCAN+rVV10, 1.94 (57%) in optB88-vdW and 1.76 (52%) in RPBE. Every one was too far uphill in every method, so the methods' spread doesn't show this error. VASP repeated three of them in all but RPBE, and was a further 0.05 to 0.36 eV uphill (2% to 13% of the error). In rev-vdW-DF2, 93 differences between them of over 0.3 eV (5.1 on average) were 15% off, and 95% had the right sign. So rev-vdW-DF2 missed our pass mark (0.5 eV and 15%). For 3 that burn two precursors' ligands, the mean absolute error was 5.53 eV (8.9% of the mean size) in rev-vdW-DF2, 4.46 (7.1%) in r²SCAN+rVV10, 5.67 (9.1%) in optB88-vdW and 4.88 (7.8%) in RPBE. So rev-vdW-DF2 missed our pass mark (the same).", "Against 15 barriers of small molecules on Ru, Rh, Ir and NiAl, derived from measurements (three are those of functionals that match molecular beams, one of them RPBE), the mean absolute error was 0.41 eV (46% of the mean size) in rev-vdW-DF2, 0.50 (55%) in r²SCAN+rVV10, 0.35 (39%) in optB88-vdW and 0.16 (18%) in RPBE. On average rev-vdW-DF2 put the 7 from the gas 0.56 eV (77%) too low, the 5 splittings on the surface 0.29 eV (31%) too low and the 3 recombinations 0.28 eV (22%) too high. In rev-vdW-DF2, 29 differences between them of over 0.2 eV (0.87 on average) were 58% off, and 86% had the right sign. So rev-vdW-DF2 missed our pass mark (0.2 eV and 25%, with differences under 50% off and 85% right in sign). RPBE met it. Trends between faces are barely tested. No measured case had a halogen, a precursor or a large ligand, or was on Mo or a silicide.", "Against 9 binding energies of H, O and small molecules on Ru, Rh and Ir, derived from measurements, the mean absolute error was 0.33 eV (29% of the mean size) in rev-vdW-DF2, 0.49 (43%) in r²SCAN+rVV10, 0.33 (29%) in optB88-vdW and 0.29 (25%) in RPBE. In rev-vdW-DF2, all of them were too strong. RPBE's error is mostly that of NH₃ and two alkanes, which it binds too weakly or not at all. In rev-vdW-DF2, 7 differences between them of over 0.2 eV (0.61 on average) were 25% off, and 100% had the right sign. So rev-vdW-DF2 missed our pass mark (0.2 eV and 25%, with differences under 50% off and 85% right in sign). Trends between faces are barely tested. No measured case had a halogen, a precursor or a large ligand, or was on Mo or a compound."], "this_network": {"fragments": 49, "steps": {"with a saddle": 61, "with no saddle on their lowest proposed path": 1, "with an estimated top": 5, "dropped, since a fragment of theirs falls apart by itself": 2}, "layers": 8}, "how_steps_are_given": "Each functional's list is the reaction energy and the barrier (electronic, in eV), and log10 of the rate constant per second at 200, 300 and 400 °C. All are for the bare face, and count from reactants that lie apart, so crowding changes them. A rate is the constant times each reactant's coverage, and a landing's is for one site at its dose's pressure. The bonds and the prefactor are rev-vdW-DF2's, and the prefactor goes with the electronic barrier at 300 °C. The lists of fastest steps rank only scissions, chosen transfers and desorption, and not additions or most other reverse steps, which may be faster.", "cycle": {"simulation": "rev-vdW-DF2's at 575 °C", "outcome": "self-limited growth, off the film's composition; a dose converts or removes nearly all of the main solid within reach, so the amounts may depend on that assumed depth", "its last cycle's balance for each Mo atom, to two figures, without traces but with side reactions, which an endless supply of gas can make huge": "80000 MoCl5(g) + 15000 SiH2I2(g) → MoSi2(s) + 80000 MoCl4(g) + 0.15 MoCl3(g) + 20 SiCl4(g) + 0.066 SiClI3(g) + 82 SiI4(g) + 80 SiCl2(g) + 15000 SiI2(g) + 40000 Cl2(g) + 15000 H2(g) + 14 I2(g) + 2.4 HCl(g) + 33 Cl(g) + 0.081 HI(g) + 13 I(g)", "doubt": "For its gases to leave at 575 °C, the model's crowding has to weaken their binding: Cl2's by at least 2.1 eV, Cl's by at least 1.3 eV and I2's by at least 1.1 eV. On a real face they may stay, or react in another way.", "route": "One closed route along that cycle's net flows, for one unit of MoSi2. Others run beside it, so its net reaction needn't be the balance.", "net": {"reaction": "MoCl5(g) + 9 SiH2I2(g) → MoSi2(s) + 9/2 SiI4(g) + 5/2 SiCl2(g) + 9 H2(g)", "electronic energy, and free energy at 200, 300 and 400 °C with each gas at 1 bar, in eV": {"rev-vdW-DF2": [-1.61, -4.57, -5.11, -5.65], "r²SCAN+rVV10": [-0.61, -3.57, -4.11, -4.66], "optB88-vdW": [-1.01, -3.96, -4.5, -5.05], "RPBE": [-0.53, -3.49, -4.02, -4.57]}, "agreement": "The functionals agree on the sign at 300 °C, where they differ by up to 1.09 eV, or 25% of its mean size.", "by_other_methods": {"about": "Enthalpy at 298 K, partly from measurement. The gases and the solid's free atoms are in each method, in Gaussians, with rev-vdW-DF2's vibrations. The atoms condense by their elements' measured enthalpies of sublimation (CRC Handbook, 2000), and a compound forms from its elements in rev-vdW-DF2. It has no spin–orbit coupling, whose lowering of a heavy atom would put deposition further downhill. No rate or simulation uses it. Against the tabulated enthalpies of 12 reductions of gaseous halides and oxides by H₂, the mean absolute error was 0.46 eV (20% of the mean size) in ωB97M-V, 0.55 (23%) in ωB97M(2) and 0.35 (15%) in CCSD(T). So ωB97M-V missed our pass mark (0.5 eV and 15%). On the 26 reactions by which the slabs' methods were checked, the mean absolute error was 0.72 eV (21% of the mean size) in ωB97M-V, 0.85 (25%) in ωB97M(2) and 0.32 (9.4%) in CCSD(T). On the 3 that burn ligands, the mean absolute error was 1.68 eV (2.7% of the mean size) in ωB97M-V, 1.68 (2.7%) in ωB97M(2) and 0.32 (2.1%) in CCSD(T) (on the 1 that gave a value). No scored case had Rh or Ir.", "enthalpy_at_25_°C_eV": {"CCSD(T)": -2.92, "ωB97M-V": -2.93, "ωB97M(2)": -2.44}}}, "doses": [{"dose": "MoCl5", "sum": "MoCl5(g) + Si* → MoCl3* + SiCl2(g)", "steps": [{"step": "MoCl5(g) → MoCl5*", "rev-vdW-DF2": [-3.91, 0.0, 3.7, 3.6, 3.6], "r²SCAN+rVV10": [-4.12, 0.0, 3.7, 3.6, 3.6], "optB88-vdW": [-3.77, 0.0, 3.7, 3.6, 3.6], "RPBE": [-1.95, 0.0, 3.7, 3.6, 3.6]}, {"step": "MoCl5* → MoCl4* + Cl*, with no saddle by assumption", "note": "Many starts of MoCl5* fell apart as they relaxed on the learned potential PET-MAD, so the simulation lets it split and rejoin with no saddle, beside any path that has one. DFT didn't test that.", "reaction_energy_eV": {"rev-vdW-DF2": -1.13, "r²SCAN+rVV10": -1.15, "optB88-vdW": -1.16, "RPBE": -1.17}}, {"step": "MoCl4* → MoCl3* + Cl*, with no saddle by assumption", "note": "Many starts of MoCl4* fell apart as they relaxed on the learned potential PET-MAD, so the simulation lets it split and rejoin with no saddle, beside any path that has one. DFT didn't test that.", "reaction_energy_eV": {"rev-vdW-DF2": -1.36, "r²SCAN+rVV10": -1.41, "optB88-vdW": -1.38, "RPBE": -1.33}}, {"step": "Cl* + Si* → SiCl*", "rev-vdW-DF2": [0.14, 1.08, 1.7, 3.7, 5.1], "r²SCAN+rVV10": [0.13, 1.22, 0.1, 2.4, 4.0], "optB88-vdW": [0.09, 1.03, 2.2, 4.1, 5.4], "RPBE": [-0.01, 0.91, 3.4, 5.1, 6.3], "bonds_at_the_saddle": "Si–Cl 2.17 Å", "log10_prefactor": 13.1}, {"step": "SiCl* + Cl* → SiCl2*", "rev-vdW-DF2": [0.33, 1.11, 1.0, 3.1, 4.5], "r²SCAN+rVV10": [0.36, 1.24, -0.3, 1.9, 3.6], "optB88-vdW": [0.3, 1.1, 1.1, 3.2, 4.6], "RPBE": [0.22, 1.1, 1.1, 3.1, 4.6], "bonds_at_the_saddle": "Si–Cl 3.04 Å", "log10_prefactor": 12.8}, {"step": "SiCl2* → SiCl2(g)", "rev-vdW-DF2": [2.56, 2.56, -9.5, -5.0, -1.8], "r²SCAN+rVV10": [2.89, 2.89, -12.9, -7.8, -4.2], "optB88-vdW": [2.55, 2.55, -9.4, -4.9, -1.7], "RPBE": [1.82, 1.82, -1.6, 1.6, 3.8], "log10_prefactor": 17.6}]}, {"dose": "SiH2I2", "sum": "MoCl3* + 9 SiH2I2(g) → MoSi2(s) + 9/2 SiI4(g) + 3/2 SiCl2(g) + 9 H2(g) + Si*", "steps": [{"step": "MoCl3* → MoCl2* + Cl*", "rev-vdW-DF2": [-0.23, 0.62, 5.7, 6.8, 7.6], "r²SCAN+rVV10": [-0.28, 0.63, 5.5, 6.7, 7.5], "optB88-vdW": [-0.21, 0.65, 5.3, 6.5, 7.4], "RPBE": [-0.06, 0.66, 5.2, 6.4, 7.3], "bonds_at_the_saddle": "Mo–Cl 3.94 Å", "log10_prefactor": 12.3}, {"step": "SiH2I2(g) → SiH2I2*", "times": "9", "rev-vdW-DF2": [-2.07, 0.0, 4.7, 4.6, 4.6], "r²SCAN+rVV10": [-2.1, 0.0, 4.7, 4.6, 4.6], "optB88-vdW": [-1.99, 0.0, 4.7, 4.6, 4.6], "RPBE": [-0.53, 0.0, 4.7, 4.3, 3.8]}, {"step": "MoCl2* → MoCl* + Cl*", "rev-vdW-DF2": [0.26, 1.24, 0.5, 2.8, 4.4], "r²SCAN+rVV10": [0.31, 1.38, -1.1, 1.5, 3.3], "optB88-vdW": [0.2, 1.19, 1.0, 3.2, 4.7], "RPBE": [-0.13, 0.89, 4.2, 5.9, 7.0], "bonds_at_the_saddle": "Mo–Cl 3.25 Å", "log10_prefactor": 13.7}, {"step": "SiH2I2* → SiHI2* + H*, with no saddle by assumption", "times": "9", "note": "Many starts of SiH2I2* fell apart as they relaxed on the learned potential PET-MAD, so the simulation lets it split and rejoin with no saddle, beside any path that has one. DFT didn't test that.", "reaction_energy_eV": {"rev-vdW-DF2": -0.4, "r²SCAN+rVV10": -0.47, "optB88-vdW": -0.44, "RPBE": -0.8}}, {"step": "SiHI2* → SiI2* + H*", "times": "9/2", "rev-vdW-DF2": [-0.18, 0.65, 6.6, 7.8, 8.6], "r²SCAN+rVV10": [-0.18, 0.69, 6.2, 7.5, 8.4], "optB88-vdW": [-0.18, 0.65, 6.7, 7.9, 8.7], "RPBE": [-0.16, 0.68, 6.3, 7.6, 8.4], "bonds_at_the_saddle": "Si–H 2.77 Å", "log10_prefactor": 13.6}, {"step": "SiHI2* → SiHI* + I*", "times": "9/2", "rev-vdW-DF2": [-0.58, 0.44, 7.9, 8.7, 9.3], "r²SCAN+rVV10": [-0.57, 0.49, 7.4, 8.3, 8.9], "optB88-vdW": [-0.58, 0.47, 7.5, 8.4, 9.0], "RPBE": [-0.46, 0.48, 7.5, 8.4, 9.0], "bonds_at_the_saddle": "Si–I 2.80 Å", "log10_prefactor": 12.6}, {"step": "SiHI* → SiI* + H*", "times": "9/2", "rev-vdW-DF2": [-0.25, 0.56, 7.1, 8.1, 8.7], "r²SCAN+rVV10": [-0.31, 0.44, 8.3, 9.1, 9.6], "optB88-vdW": [-0.2, 0.63, 6.3, 7.4, 8.2], "RPBE": [-0.29, 0.33, 9.5, 10.1, 10.5], "bonds_at_the_saddle": "Si–H 1.86 Å", "log10_prefactor": 13.0}, {"step": "MoCl* → Mo* + Cl*", "rev-vdW-DF2": [0.59, 1.43, -3.2, -0.5, 1.4], "r²SCAN+rVV10": [0.63, 1.49, -3.7, -1.0, 1.0], "optB88-vdW": [0.61, 1.47, -3.5, -0.8, 1.1], "RPBE": [0.8, 1.59, -4.8, -1.8, 0.2], "bonds_at_the_saddle": "Mo–Cl 3.58 Å", "log10_prefactor": 12.1}, {"step": "SiI* → Si* + I*", "times": "9/2", "rev-vdW-DF2": [-0.4, 0.46, 7.7, 8.6, 9.2], "r²SCAN+rVV10": [-0.39, 0.61, 6.1, 7.3, 8.1], "optB88-vdW": [-0.33, 0.43, 8.1, 8.9, 9.4], "RPBE": [-0.23, 0.66, 5.6, 6.8, 7.7], "bonds_at_the_saddle": "Si–I 4.07 Å", "log10_prefactor": 12.6}, {"step": "SiI2* + I* → SiI3*", "times": "9/2", "rev-vdW-DF2": [0.9, 0.94, 2.9, 4.6, 5.9], "r²SCAN+rVV10": [1.15, 1.23, -0.2, 2.1, 3.7], "optB88-vdW": [0.99, 1.05, 1.7, 3.7, 5.0], "RPBE": [1.3, 1.36, -1.6, 0.9, 2.7], "bonds_at_the_saddle": "Si–I 2.98 Å", "log10_prefactor": 12.9}, {"step": "SiI3* + I* → SiI4*, with no saddle by assumption", "times": "9/2", "note": "Many starts of SiI4* fell apart as they relaxed on the learned potential PET-MAD, so the simulation lets it split and rejoin with no saddle, beside any path that has one. DFT didn't test that.", "reaction_energy_eV": {"rev-vdW-DF2": 0.57, "r²SCAN+rVV10": 0.5, "optB88-vdW": 0.55, "RPBE": 0.38}}, {"step": "SiI4* → SiI4(g)", "times": "9/2", "rev-vdW-DF2": [2.72, 2.72, -10.9, -6.0, -2.6], "r²SCAN+rVV10": [2.64, 2.64, -10.1, -5.3, -2.1], "optB88-vdW": [2.67, 2.67, -10.4, -5.6, -2.3], "RPBE": [0.74, 0.74, 10.2, 11.4, 12.2], "log10_prefactor": 17.9}, {"step": "Cl* + Si* → SiCl*", "times": "3/2", "values": "as above"}, {"step": "SiCl* + Cl* → SiCl2*", "times": "3/2", "values": "as above"}, {"step": "SiCl2* → SiCl2(g)", "times": "3/2", "values": "as above"}, {"step": "2 H* → H2*", "times": "9", "note": "Its top is the highest of several saddles.", "rev-vdW-DF2": [1.01, 1.18, 2.1, 4.3, 6.0], "r²SCAN+rVV10": [1.17, 1.29, 0.9, 3.4, 5.2], "optB88-vdW": [0.96, 1.14, 2.5, 4.7, 6.3], "RPBE": [0.86, 1.11, 2.8, 5.0, 6.5], "bonds_at_the_saddle": "H–H 0.76 Å", "log10_prefactor": 14.8}, {"step": "H2* → H2(g)", "times": "9", "rev-vdW-DF2": [0.06, 0.06, 11.4, 11.4, 11.3], "r²SCAN+rVV10": [0.05, 0.05, 11.5, 11.4, 11.4], "optB88-vdW": [0.07, 0.07, 11.3, 11.2, 11.2], "RPBE": [-0.01, 0.0, 12.2, 12.0, 11.8], "log10_prefactor": 11.9}, {"step": "Mo* → Mo(s)", "reaction_energy_eV": {"rev-vdW-DF2": -1.62, "r²SCAN+rVV10": -1.6, "optB88-vdW": -1.6, "RPBE": -1.41}}, {"step": "1/2 Mo(s) + Si* → 1/2 MoSi2(s)", "times": "2", "reaction_energy_eV": {"rev-vdW-DF2": -0.9, "r²SCAN+rVV10": -0.98, "optB88-vdW": -0.83, "RPBE": -0.88}}]}]}, "competing_reactions": {"fastest_steps_of_each_reactant_and_ligand": {"MoCl5*": [{"step": "MoCl5* → MoCl4* + Cl*, with no saddle by assumption", "values": "as above"}, {"step": "MoCl5* → MoCl4* + Cl*", "rev-vdW-DF2": [-1.13, 0.13, 11.6, 11.8, 12.0], "r²SCAN+rVV10": [-1.15, 0.13, 11.5, 11.8, 12.0], "optB88-vdW": [-1.16, 0.12, 11.7, 12.0, 12.1], "RPBE": [-1.17, 0.08, 12.1, 12.2, 12.3], "bonds_at_the_saddle": "Mo–Cl 2.99 Å", "log10_prefactor": 13.0}, {"step": "MoCl5* + SiI3* → MoCl4* + SiClI3*", "note": "In DFT further bonds parted beyond its top.", "rev-vdW-DF2": [-0.81, 0.96, 2.0, 3.8, 5.0], "r²SCAN+rVV10": [-0.93, 0.83, 3.4, 4.9, 6.0], "optB88-vdW": [-0.84, 0.91, 2.5, 4.2, 5.4], "RPBE": [-1.06, 0.72, 4.6, 5.9, 6.8], "bonds_at_the_saddle": "Mo–Cl 2.48 Å, Cl–Si 3.20 Å", "log10_prefactor": 12.2}, {"step": "MoCl5* → MoCl5(g)", "rev-vdW-DF2": [3.91, 3.91, -21.5, -14.5, -9.5], "r²SCAN+rVV10": [4.12, 4.12, -23.8, -16.3, -11.1], "optB88-vdW": [3.77, 3.77, -20.0, -13.2, -8.4], "RPBE": [1.95, 1.95, -0.6, 2.8, 5.2], "log10_prefactor": 19.9}], "SiH2I2*": [{"step": "SiH2I2* → SiHI2* + H*, with no saddle by assumption", "values": "as above"}, {"step": "SiH2I2* → SiH2I* + I*", "rev-vdW-DF2": [-0.87, 0.44, 8.2, 9.1, 9.6], "r²SCAN+rVV10": [-0.95, 0.45, 8.2, 9.0, 9.6], "optB88-vdW": [-0.92, 0.46, 8.0, 8.9, 9.5], "RPBE": [-1.18, 0.43, 8.4, 9.2, 9.7], "bonds_at_the_saddle": "Si–I 3.46 Å", "log10_prefactor": 13.0}, {"step": "SiH2I2* → SiHI2* + H*", "note": "In DFT further bonds parted beyond its top.", "rev-vdW-DF2": [-0.4, 0.85, 5.2, 6.6, 7.6], "r²SCAN+rVV10": [-0.47, 0.97, 3.9, 5.6, 6.7], "optB88-vdW": [-0.44, 0.89, 4.7, 6.2, 7.3], "RPBE": [-0.8, 0.88, 4.9, 6.3, 7.4], "bonds_at_the_saddle": "Si–H 1.99 Å", "log10_prefactor": 14.1}, {"step": "SiH2I2* → SiH2I2(g)", "rev-vdW-DF2": [2.07, 2.07, -3.8, -0.1, 2.4], "r²SCAN+rVV10": [2.1, 2.1, -4.2, -0.4, 2.2], "optB88-vdW": [1.99, 1.99, -2.9, 0.6, 3.0], "RPBE": [0.53, 0.53, 12.6, 13.1, 13.1], "log10_prefactor": 18.1}]}, "the_precursor_alone": {"about": "One dose and purge of the precursor on the clean face at 400 °C, in rev-vdW-DF2's simulation.", "gases_given_off_less_taken_up_per_nm2": {"MoCl4(g)": 2600, "MoCl5(g)": -2600, "Cl2(g)": 1300, "SiCl4(g)": 5.6, "Cl(g)": 0.021}, "left_on_each_nm2": {"Cl*": 7.2}, "doubt": "For its gases to leave at 400 °C, the model's crowding has to weaken their binding: Cl2's by at least 2.6 eV. On a real face they may stay, or react in another way.", "one_of_its_routes": "MoCl5(g) → MoCl4(g) + 1/2 Cl2(g)", "steps": [{"step": "MoCl5(g) → MoCl5*", "values": "as above"}, {"step": "MoCl5* → MoCl4* + Cl*, with no saddle by assumption", "values": "as above"}, {"step": "MoCl4* → MoCl4(g)", "rev-vdW-DF2": [3.63, 3.63, -19.1, -12.5, -7.9], "r²SCAN+rVV10": [3.53, 3.53, -18.0, -11.6, -7.2], "optB88-vdW": [3.48, 3.48, -17.5, -11.2, -6.8], "RPBE": [1.77, 1.77, 0.8, 3.9, 6.0], "log10_prefactor": 19.4}, {"step": "2 Cl* → Cl2(g)", "times": "1/2", "note": "No minimum was found for Cl2*, whose pieces stand for it.", "rev-vdW-DF2": [4.95, 4.95, -36.1, -27.0, -20.7], "r²SCAN+rVV10": [5.28, 5.28, -39.6, -30.0, -23.2], "optB88-vdW": [5.01, 5.01, -36.7, -27.6, -21.2], "RPBE": [4.1, 4.1, -27.1, -19.6, -14.4], "log10_prefactor": 16.5}]}, "by_thermodynamics": {"about": "Each reactant's most favourable overall reaction by itself or with the film, whatever its rate, among the calculated solids and this network's gases, by rev-vdW-DF2's free energy at 300 °C.", "MoCl5": {"reaction": "19/16 Mo5Si3(s) + MoCl5(g) → 37/16 Mo3Si(s) + 5/4 SiCl4(g)", "electronic energy, and free energy at 200, 300 and 400 °C with each gas at 1 bar, in eV": {"rev-vdW-DF2": [-2.27, -2.26, -2.26, -2.26], "r²SCAN+rVV10": [-2.4, -2.4, -2.39, -2.39], "optB88-vdW": [-2.25, -2.24, -2.24, -2.23], "RPBE": [-2.17, -2.16, -2.16, -2.16]}, "agreement": "The functionals agree on the sign at 300 °C, where they differ by up to 0.23 eV, or 10% of its mean size."}, "SiH2I2": {"reaction": "1/14 Mo5Si3(s) + SiH2I2(g) → 5/14 MoSi2(s) + 1/2 SiI4(g) + H2(g)", "electronic energy, and free energy at 200, 300 and 400 °C with each gas at 1 bar, in eV": {"rev-vdW-DF2": [-0.38, -0.55, -0.57, -0.6], "r²SCAN+rVV10": [-0.36, -0.52, -0.55, -0.58], "optB88-vdW": [-0.28, -0.44, -0.47, -0.5], "RPBE": [-0.21, -0.38, -0.4, -0.43]}, "agreement": "The functionals agree on the sign at 300 °C, where they differ by up to 0.17 eV, or 34% of its mean size."}}, "decomposition_in_the_gas": {"method": "Single points in Gaussian bases in our DFT code, on PBE0-D3(BJ) structures, for the single steps that a search with the learned potential OrbMol-v2 found likeliest. Saddles have transition-state theory's rates, and bonds that break without one a ceiling, from rejoining at every collision. The rates are for 10 Pa of the vapour in 100 Pa of N2, and are forward ones alone, so less is lost where the products rejoin. Surfaces, chains and routes of several steps aren't counted, and can be far faster. Against 5 measured rates of silanes' and aluminium alkyls' eliminations at high pressure, the rates were off by a mean factor of 18.1 in ωB97M-V, 19.8 in PBE0-D3(BJ) and 86.0 in r²SCAN-D4. As free-energy barriers, in ωB97M-V, 8 differences between them of over 0.2 eV (0.68 on average) were 29% off, and 100% had the right sign. So ωB97M-V missed our pass mark (tenfold, with differences under 50% off and 85% right in sign). No transition metal's rate was checked, nor the slowing at low pressure. These rates aren't in the simulation.", "MoCl5": {"fastest_at_400_°C": "MoCl5 → MoCl4 + Cl", "log10 of a ceiling on the calculated channels' forward rate per second at 200, 300 and 400 °C": {"ωB97M-V": [-2.2, 0.4, 2.0], "PBE0-D3(BJ)": [-3.7, -0.8, 1.1], "r²SCAN-D4": [-5.9, -2.4, -0.1], "ωB97M(2)": [-4.0, -1.0, 0.9], "CCSD(T)": [-3.0, -0.3, 1.5]}}, "SiH2I2": {"fastest_at_400_°C": "SiH2I2 → SiHI + HI", "log10 of the calculated channels' forward rate per second at 200, 300 and 400 °C": {"ωB97M-V": [-13.2, -8.7, -5.7], "PBE0-D3(BJ)": [-14.2, -9.5, -6.2], "r²SCAN-D4": [-14.1, -9.3, -6.1], "ωB97M(2)": [-13.8, -9.3, -6.1], "CCSD(T)": [-13.5, -9.0, -5.8]}}}}, "simulated_growth": {"about": "Simulated every 25 °C. Growth is the metal's atoms a nm² in the last cycle, and counts from 0.15. It's unlimited, as in chemical vapour deposition, if it's over 30 or if a dose of the precursor by itself still deposits over a quarter as much after 200 to 1,900 s of it, on the shared steps, which lack any traps or routes that this cycle's add. That deposit may then still be changing, by tenfold or more. What one reactant deposits otherwise is named at about that share, and etching is a net loss of the metal. Such rates assume an endless supply of gas. Self-limited growth needn't be saturated, since the cycle may clear the residues that stop a reactant by itself. A window is where growth is self-limited, the metal's share of the deposit is within 9 at.% of the film's, the precursor doesn't go on depositing with its residues, and no foreign solid is named. One is named only if it's favoured at the end of every dose (in unlimited growth, of the precursor's), among the elements and the incomplete set of compounds, nearly all binary, that were calculated. The face also has to hold over one atom a nm² of each of its foreign elements, even if only in whole ligands, so a solid may be favoured within a window too. Of several, the one that gains most for each of its atoms is named, though another may be more stable. Where the cycles swing, and no solid passes that test in all of them, one that passes it in over half of them is named. All four functionals put every checked deposition from a halide, a carbonyl or RuO4 too far uphill, by about half of its enthalpy's mean size, so a lack of growth, or etching, may be false even where they agree.", "doubt": "MoCl4 leaves as fast as its vapour pressure in the model allows at 50 to 75 °C in optB88-vdW. That rate is an upper bound, and the pressure can be several powers of ten off, so any etching, onset or end of growth there is unsure. In rev-vdW-DF2 at 200 to 400 °C a dose converts or removes nearly all of the main solid in the one layer within reach, so with a deeper reach it might go on.", "rev-vdW-DF2": {"outcomes": {"50 to 175 °C": "no growth of Mo5Si3", "200 to 500 °C": "no growth of Mo5Si3; a dose converts or removes nearly all of the main solid within reach, so the amounts may depend on that assumed depth", "525 °C": "etching; a dose converts or removes nearly all of the main solid within reach, so the amounts may depend on that assumed depth", "550 °C": "no growth of Mo5Si3; a dose converts or removes nearly all of the main solid within reach, so the amounts may depend on that assumed depth", "575 to 600 °C": "self-limited growth, off the film's composition; a dose converts or removes nearly all of the main solid within reach, so the amounts may depend on that assumed depth", "625 °C": "no growth of Mo5Si3; a dose converts or removes nearly all of the main solid within reach, so the amounts may depend on that assumed depth", "650 °C": "etching; a dose converts or removes nearly all of the main solid within reach, so the amounts may depend on that assumed depth"}, "°C": [100, 150, 200, 250, 300, 350, 400], "Mo in a cycle": [0, 0, 0, 0, 0, 0, 0], "Si in a cycle": [0, 0, 0, 0, 0, 0, 0], "Mo from the precursor alone": [0, 0, 0, 0, 0, 0, 0], "at_400_°C_where_the_cycles_give_no_growth": {"left_on_each_nm2": {"Si*": 14, "Cl*": 2.7}}}, "r²SCAN+rVV10": {"outcomes": {"50 °C": "no growth of Mo5Si3, with solid MoCl3 favoured", "75 to 100 °C": "no growth of Mo5Si3, with solid MoCl2 favoured", "125 to 200 °C": "no growth of Mo5Si3", "225 to 500 °C": "no growth of Mo5Si3; a dose converts or removes nearly all of the main solid within reach, so the amounts may depend on that assumed depth", "525 to 650 °C": "etching; a dose converts or removes nearly all of the main solid within reach, so the amounts may depend on that assumed depth"}, "°C": [100, 150, 200, 250, 300, 350, 400], "Mo in a cycle": [0, 0, 0, 0, 0, 0, 0], "Si in a cycle": [0, 0, 0, 0, 0, 0, 0], "Mo from the precursor alone": [0, 0, 0, 0, 0, 0, 0], "at_400_°C_where_the_cycles_give_no_growth": {"left_on_each_nm2": {"Si*": 14, "Cl*": 3.0}}}, "optB88-vdW": {"outcomes": {"50 to 175 °C": "no growth of Mo5Si3", "200 to 500 °C": "no growth of Mo5Si3; a dose converts or removes nearly all of the main solid within reach, so the amounts may depend on that assumed depth", "525 °C": "etching; a dose converts or removes nearly all of the main solid within reach, so the amounts may depend on that assumed depth", "550 to 575 °C": "no growth of Mo5Si3; a dose converts or removes nearly all of the main solid within reach, so the amounts may depend on that assumed depth", "600 °C": "self-limited growth, off the film's composition; a dose converts or removes nearly all of the main solid within reach, so the amounts may depend on that assumed depth", "625 °C": "no growth of Mo5Si3; a dose converts or removes nearly all of the main solid within reach, so the amounts may depend on that assumed depth", "650 °C": "etching; a dose converts or removes nearly all of the main solid within reach, so the amounts may depend on that assumed depth"}, "°C": [100, 150, 200, 250, 300, 350, 400], "Mo in a cycle": [0, 0, 0, 0, 0, 0, 0], "Si in a cycle": [0, 0, 0, 0, 0, 0, 0], "Mo from the precursor alone": [0, 0, 0, 0, 0, 0, 0], "at_400_°C_where_the_cycles_give_no_growth": {"left_on_each_nm2": {"Si*": 14, "Cl*": 2.3}}}, "RPBE": {"outcomes": {"50 °C": "no growth of Mo5Si3, with solid MoCl2 favoured", "75 to 200 °C": "no growth of Mo5Si3", "225 to 400 °C": "no growth of Mo5Si3; a dose converts or removes nearly all of the main solid within reach, so the amounts may depend on that assumed depth", "425 to 650 °C": "etching; a dose converts or removes nearly all of the main solid within reach, so the amounts may depend on that assumed depth"}, "°C": [100, 150, 200, 250, 300, 350, 400], "Mo in a cycle": [0, 0, 0, 0, 0, 0, -0.066], "Si in a cycle": [0, 0, 0, 0, 0, 0, -0.04], "Mo from the precursor alone": [0, 0, 0, 0, 0, 0, -0.065], "where_the_layer_swings_from_cycle_to_cycle_so_that_the_last_ones'_mean_is_given": "225 °C", "at_400_°C_where_the_cycles_give_no_growth": {"left_on_each_nm2": {"Si*": 2.8, "I*": 1.4, "Cl*": 0.16}}}, "rev-vdW-DF2, if every adsorbate crowds every other": {"50 to 300 °C": "no growth of Mo5Si3, with solid MoCl2 favoured", "325 to 425 °C": "no growth of Mo5Si3", "450 to 500 °C": "no growth of Mo5Si3; a dose converts or removes nearly all of the main solid within reach, so the amounts may depend on that assumed depth", "525 to 650 °C": "etching; a dose converts or removes nearly all of the main solid within reach, so the amounts may depend on that assumed depth"}, "rev-vdW-DF2, if a metal atom can join or leave the film with one halogen, as at a kink": {"50 to 175 °C": "no growth of Mo5Si3", "200 to 225 °C": "no growth of Mo5Si3; a dose converts or removes nearly all of the main solid within reach, so the amounts may depend on that assumed depth", "250 to 650 °C": "etching; a dose converts or removes nearly all of the main solid within reach, so the amounts may depend on that assumed depth"}}, "one_simulated_cycle": {"about": "Cycle 6 of rev-vdW-DF2's simulation at 575 °C, on each nm². Only the largest amounts are given.", "doses": [{"dose": "MoCl5", "gases_given_off_less_taken_up": {"MoCl5(g)": -22000, "MoCl4(g)": 22000, "Cl2(g)": 11000, "SiCl2(g)": 19, "Cl(g)": 9.1, "SiCl4(g)": 5.5, "MoCl3(g)": 0.041}, "left_after_its_purge": {"Cl*": 3.4, "MoCl3*": 0.88}, "change_in_solids": {"MoSi2(s)": -5.0, "Mo(s)": 4.4}}, {"dose": "SiH2I2", "gases_given_off_less_taken_up": {"SiH2I2(g)": -4000, "H2(g)": 4000, "SiI2(g)": 4000, "SiI4(g)": 22, "I2(g)": 3.8, "I(g)": 3.5, "SiCl2(g)": 2.5}, "left_after_its_purge": {"Si*": 15, "Cl*": 0.31}, "change_in_solids": {"MoSi2(s)": 5.3, "Mo(s)": -4.4}}]}, "simulated_window_up_to_400_°C": {"rev-vdW-DF2": "none", "r²SCAN+rVV10": "none", "optB88-vdW": "none", "RPBE": "none", "agreement": "No functional has one.", "rev-vdW-DF2, if every adsorbate crowds every other": "none", "rev-vdW-DF2, if a metal atom can join or leave the film with one halogen, as at a kink": "none"}}